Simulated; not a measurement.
{"film": "amorphous In–Ga oxide (In:Ga = 1:2)", "defect": "one added H", "method": "Plane-wave PAW DFT in VASP 6.6.1, with the potentials In_d, Ga_d_GW, Zn, O and H, at 450 eV, in a periodic amorphous cell of about 72 metal atoms, made self-consistent at the one k-point (¼, ¼, ¼). Each run begins with a rough one in PBEsol, which in a charged cell gives a BRMIX warning, as it starts from neutral atoms. Every run is a single point at a structure that r²SCAN relaxed in our DFT code, in a cell that a learned potential had quenched. A defect's structure is a minimum from a search about one site. It needn't be the lowest there, nor its charge the stable one. The cell has one defect for about 100 O, and a uniform background cancels any charge. Its O are matched to the perfect film's by the least movement, which also names any vacant site, and a distance from the defect is from the nearest of that site and its H. The O K edge is the absorption of X-rays by one O's 1s electron, in the dipole approximation, as the mean of three polarisations. The cell is made self-consistent, without spin, with a whole 1s electron or half of one taken from that O and from the cell, in the meta-GGA r²SCAN or LAK. With that density held, the empty levels are found at four special k-points. A line's energy is its level, plus the cost in total energy of the whole hole in the same functional, plus one constant for each method, which puts crystalline ZnO's highest peak at 537.6 eV, the median of seven published spectra, which span 1.1 eV. Lines are Gaussians, 1 eV wide at half height, and there are no vibrations or excitations of a second electron. Everything is for 528 to 548 eV. The edge is where the cross-section first reaches 0.25 Mb, the mean energy is weighted by it, and a peak is a maximum that stands out by 3% of the highest. An initial-state shift is the depth of r²SCAN's 1s level with no hole, less the mean in the perfect cell. For that, the levels of the half of the atoms that lie furthest from the defect are aligned with the perfect cell's. The O is the hydroxyl's, or at a vacancy the one within 4 Å whose level the vacancy changes most, up or down. It's compared with the O at the same site of the perfect film. A film's spectrum would be the mean over all its O. The initial-state shifts aren't corrected for the charged defect's periodic images or background. In, Ga and Zn count as bonded to O within 2.65, 2.35 and 2.5 Å, and to H within 2.45, 2.2 and 2.25, and H to O within 1.3.", "film's_making": "The film is modelled by 8 cubic, periodic and stoichiometric cells of 180 atoms, with no surface and no hydrogen of their own. A learned potential cooled each from a melt, at 10 K/ps from 1,900 to 700 K, at no pressure. r²SCAN relaxed the cells to zero pressure, though a cube keeps a shear stress of about 1 GPa, and aged them: it put a vacancy (neutral, and +2) or a proton at each O, or a hydride beside each metal atom, relaxed, undid that and relaxed again, and kept any form that was over 0.04 eV lower with no O–O or metal–metal bond. A wider search can still find lower ones. A sputtered or ALD film isn't made so, and its structure may differ.", "known_errors": "At three sites in r²SCAN with a whole hole, a 3×3×3 mesh in place of the four k-points changed the cross-section by 1% on average, and moved the edge and peaks by at most 0.1 eV, though a faint peak can come or go. No larger cell was tried, and no second code has repeated a spectrum.", "lab_check": "Six measured peaks of crystalline β-Ga₂O₃, In₂O₃ and Mg(OH)₂ were compared with our nearest ones. On the scale that we had fixed beforehand, from the highest peaks of ZnO and MgO, r²SCAN's with a whole hole were 1.0 eV off on average, or 30% of the peaks' spacing, which misses our bar of 15%. That matched different peaks of MgO, so after seeing the spectra we set the scale here on ZnO alone. On it the miss is 0.5 eV (15%) with a whole hole in either functional, which is no fresh test. Half a hole does as well on the oxides, but gives no separate first peak in the hydroxide. The heights weren't checked, and we found no measured spectrum of a film like these or of a defect.", "series": "O K edges: added H atoms in amorphous In–Ga oxide (In:Ga = 1:2)", "cell": {"name": "cell 7, site 89", "atoms_with_no_defect": "In24 Ga48 O108", "side_Å": 13.11, "film's_density_g/cm³": 5.82}, "charge": "+1", "hydrogen_is": "a hydroxyl", "atoms_within_4_Å_of_the_defect_or_described_below,_by_their_numbers_in_this_cell,_xyz_in_Å": "H 180: 0.00 0.00 0.00; O 95: 0.19 -0.07 -0.95; O 126: -1.36 -0.10 1.52; O 174: 0.73 1.78 1.46; Ga 48: -1.32 -0.11 -2.14; In 6: 2.04 -1.10 -1.20; Ga 55: -1.12 1.73 1.75; Ga 65: -2.62 -0.98 0.43; O 137: -2.71 0.21 -1.03; O 120: 2.64 -0.94 0.80; O 72: 2.73 1.16 -0.78; O 89: 0.43 -1.98 2.40; In 16: 1.46 2.82 -0.30; O 144: -1.79 -2.74 0.06; O 92: -1.68 2.79 0.35; O 73: 1.00 -3.21 -0.09; O 162: -0.89 -1.77 -2.80; Ga 44: -0.50 -3.21 1.38; Ga 41: -1.09 -1.08 3.21; O 85: 0.35 3.12 -2.02; Ga 70: 2.25 -1.96 2.27; O 133: -0.82 0.77 -3.64; Ga 25: 3.66 0.66 0.89; In 13: -0.34 -3.54 -1.79", "about_this_form": ["A wider search in r²SCAN has since found a lower form at this site and charge."], "O": "atom 95", "is": "a hydroxyl's O", "neighbours_(and_how_many_O_each_metal_has)": "Ga at 1.92 Å (4 O), In at 2.13 Å (6 O); H at 0.976 Å", "from_the_defect_Å": 0.98, "in_the_perfect_film": "Ga at 1.84 Å (4 O), In at 2.08 Å (5 O), In at 2.27 Å (5 O)", "moved_from_there_Å": 0.51, "initial-state_shift_in_r²SCAN_eV": 1.1, "of_which_the_change_from_the_perfect_film_eV": 1.35, "absorption_in_the_perfect_film": {"cross-section_in_Mb_at_every_0.5_eV_from_528_eV": {"r²SCAN, whole hole": "0.00 0.00 0.00 0.00 0.01 0.06 0.16 0.31 0.54 0.70 0.74 0.71 0.64 0.65 0.66 0.68 0.68 0.67 0.74 0.84 0.90 0.78 0.60 0.47 0.41 0.41 0.47 0.54 0.62 0.65 0.58 0.49 0.39 0.33 0.31 0.30 0.29 0.27 0.27 0.27 0.29", "r²SCAN, half a hole": "0.00 0.00 0.00 0.00 0.02 0.07 0.17 0.34 0.57 0.72 0.78 0.71 0.65 0.65 0.69 0.79 0.78 0.75 0.78 0.91 1.04 0.99 0.79 0.58 0.51 0.55 0.61 0.71 0.81 0.80 0.72 0.59 0.46 0.41 0.38 0.36 0.33 0.31 0.30 0.31 0.34", "LAK, whole hole": "0.00 0.00 0.00 0.00 0.01 0.07 0.17 0.32 0.54 0.67 0.71 0.69 0.63 0.67 0.68 0.68 0.67 0.68 0.73 0.79 0.84 0.72 0.54 0.44 0.38 0.39 0.46 0.54 0.61 0.63 0.57 0.49 0.40 0.33 0.31 0.30 0.28 0.27 0.27 0.26 0.28"}, "peaks_in_eV_(and_Mb)": {"r²SCAN, whole hole": "533.1 (0.74), 537.9 (0.90), 542.4 (0.65)", "r²SCAN, half a hole": "533.0 (0.78), 535.7 (0.80), 538.1 (1.04), 542.2 (0.82)", "LAK, whole hole": "533.1 (0.71), 537.9 (0.84), 542.3 (0.63)"}, "edge_eV": {"r²SCAN, whole hole": 531.33, "r²SCAN, half a hole": 531.28, "LAK, whole hole": 531.31}, "mean_energy_eV": {"r²SCAN, whole hole": 538.45, "r²SCAN, half a hole": 538.7, "LAK, whole hole": 538.44}}, "absorption_with_the_defect": {"cross-section_in_Mb_at_every_0.5_eV_from_528_eV": {"r²SCAN, whole hole": "0.00 0.00 0.00 0.00 0.00 0.00 0.00 0.00 0.00 0.03 0.09 0.20 0.40 0.55 0.60 0.70 0.92 1.17 1.26 1.32 1.46 1.34 1.05 0.83 0.72 0.69 0.61 0.46 0.36 0.33 0.36 0.39 0.45 0.48 0.45 0.42 0.38 0.35 0.36 0.37 0.32", "r²SCAN, half a hole": "0.00 0.00 0.00 0.00 0.00 0.00 0.00 0.00 0.01 0.04 0.11 0.23 0.41 0.50 0.49 0.43 0.44 0.50 0.66 0.98 1.18 1.37 1.61 1.57 1.33 1.14 0.89 0.66 0.54 0.50 0.48 0.54 0.61 0.62 0.58 0.52 0.47 0.46 0.46 0.41 0.34", "LAK, whole hole": "0.00 0.00 0.00 0.00 0.00 0.00 0.00 0.00 0.00 0.02 0.07 0.16 0.35 0.55 0.63 0.77 1.02 1.23 1.26 1.27 1.40 1.24 0.93 0.77 0.70 0.70 0.64 0.49 0.36 0.32 0.35 0.39 0.43 0.46 0.44 0.42 0.38 0.35 0.35 0.37 0.33"}, "peaks_in_eV_(and_Mb)": {"r²SCAN, whole hole": "538.1 (1.46), 544.4 (0.48)", "r²SCAN, half a hole": "534.7 (0.50), 539.2 (1.64), 544.3 (0.62)", "LAK, whole hole": "538.0 (1.41), 544.5 (0.46)"}, "edge_eV": {"r²SCAN, whole hole": 533.65, "r²SCAN, half a hole": 533.55, "LAK, whole hole": 533.76}, "mean_energy_eV": {"r²SCAN, whole hole": 539.51, "r²SCAN, half a hole": 540.27, "LAK, whole hole": 539.49}}, "change_from_the_perfect_film_eV": {"edge": {"r²SCAN, whole hole": 2.31, "r²SCAN, half a hole": 2.27, "LAK, whole hole": 2.46}, "mean energy": {"r²SCAN, whole hole": 1.06, "r²SCAN, half a hole": 1.58, "LAK, whole hole": 1.06}}, "run_times": ["r²SCAN ground state, with core levels and field gradients, in VASP, 2 runs (180 to 181 atoms): 566 to 616 s each on 16 vCPUs (Intel Xeon).", "r²SCAN single point with a core hole, and its absorption at that density, in VASP, 2 runs (180 to 181 atoms): 2,025 to 2,053 s each on 16 vCPUs (Intel Xeon).", "r²SCAN single point with half a core hole, and its absorption at that density, in VASP, 2 runs (180 to 181 atoms): 2,523 to 2,992 s each on 16 vCPUs (AMD EPYC).", "LAK single point with a core hole, and its absorption at that density, in VASP, 2 runs (180 to 181 atoms): 2,688 to 3,722 s each on 16 vCPUs (AMD EPYC, Intel Xeon).", "LAK ground state, with core levels and field gradients, in VASP, 2 runs (180 to 181 atoms): 935 to 1,356 s each on 16 vCPUs (Intel Xeon)."]}